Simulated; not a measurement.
{"subject": "a clean grain boundary", "material": "HfO2 (monoclinic)", "boundary": "(211) twin boundary", "method": "Plane-wave PAW DFT in our DFT code, at 0 K, without vibrations or spin–orbit coupling. The cell is a periodic bicrystal of 180 atoms, with two equivalent boundaries about 15 Å apart. r²SCAN relaxed its atoms (to 0.01 eV/Å, from a shaken start in place of the program's test for saddles) and its third vector, with the other two held at r²SCAN's bulk lattice. The boundary's energy is the bicrystal's excess over the perfect crystal, on the same k-points in the plane. The work of separation is the energy to part one boundary into two faces in the same repeat, so it has no plastic work and no larger reconstruction. The faces are as the cut leaves them, and may keep part of the boundary. They may also be rough, or rebuild within that repeat as they relax. r²SCAN relaxed the faces on a coarser mesh, and their energy is on the bicrystal's. The values in HSE06 and PBEsol are single points on r²SCAN's structures, scaled evenly to each method's own bulk volume. The bicrystal's mesh has 6 k-points (4 in HSE06), a Gaussian smearing of 0.01 eV is extrapolated to none, and the smooth cutoff's middle is 540 eV in r²SCAN, 510 eV in HSE06 and 510 eV in PBEsol. The search for lower electronic states was on for these energies.", "search": "Potentials only proposed the structures. 5,479 trials, many with annealing, varied the grains' slide and the boundary's number of atoms, in one coincidence cell alone, at the crystal's own composition. Most ran on the learned potential NEP89, and the learned potential PET-MAD ranked the best. The first two searches, which were independent, ended on the same energy. r²SCAN relaxed 3 candidates, and this is the lowest that ended soundly, or the simplest within 0.003 J/m² plus 0.7% of it. The cut is the weakest that the potential found in 368 trials. It tried flat and wavy cuts, and others from annealing which side each atom goes to, on a fitted count of broken bonds.", "lab_check": "Too few measurements could be compared to pass or fail our energies of oxides' boundaries. The mean error of r²SCAN was 0.83 J/m² for 2 loosely measured polycrystals, MgO and Al₂O₃ (45% of their size). Two or three ordered boundaries stood for each.", "our_tests": "These are of samples from all our crystals. Of 62 boundaries searched again, about three times as long and from other seeds, 4 fell by 3 to 5% in energy and no other by over 1%. In 30, grains 1.7 times as thick changed the energy by 1.3% on average (at most 6.5%), and the excess volume by 0.03 Å (10% of its mean). Relaxing 13 again, with no symmetry and the program's own tolerances and test for saddles, left 12 within 0.5%, while one grain of the other transformed. On six, VASP's r²SCAN was within 3% of our DFT code's in the work of separation, and in the energy within 4%, or 0.003 J/m² for a twin of 0.02.", "doubts": ["Its work of separation is an upper bound, as a larger repeat or a further search may find a weaker cut.", "Some of these results are doubtful; see the notes after them."], "geometry": {"relation": "The upper grain is the lower one turned by 180° about the boundary's normal.", "disorientation_deg": 135, "lower_grain's_directions": {"x": "[01-1]"}, "r²SCAN_lattice_constants_A": [5.113, 5.182, 5.295], "r²SCAN_beta_deg": 99.5, "space_group": "P2₁/c", "in_series": ["twins by 180° about the boundary's normal"]}, "boundary_energy_J_m2": {"r²SCAN": 1.622, "HSE06": 1.634, "PBEsol": 1.551}, "work_of_separation_J_m2": {"r²SCAN": 2.06, "HSE06": 1.79, "PBEsol": 1.92}, "agreement": "The methods agree on the sign of the boundary's energy, and span 5% of r²SCAN's value. The methods agree on the sign of the work of separation, and span 13% of r²SCAN's value.", "r²SCAN_plain_faces": {"about": "r²SCAN relaxed the perfect crystal's slab, 14 Å thick or more and in its smallest repeat, at the flat cut on this plane that the potential found weakest. Where the grains' planes differ, it's the mean of their two slabs. Those faces may be polar, and then lie far above the reconstructed ones that a real crystal would have. The work to those faces is the work of that cleaving less the boundary's energy.", "work_of_cleaving_the_perfect_crystal_J_m2": 4.29, "work_of_separation_to_those_faces_J_m2": 2.67}, "r²SCAN_form": {"about": "A bond joins unlike atoms within 2.81 Å, so any between like atoms go uncounted. An atom is disturbed if its nearest shells, of twelve or more atoms, lie, as a root mean square, over a tenth of the shortest bond from their places in either grain. A hole's radius is the distance from its middle to the nearest nucleus. Counts are for one boundary.", "excess_volume_A3_per_A2": 0.12, "repeat_in_coincidence_cells": 1, "repeat's_area_A2": 70.0, "the_boundary's_plane_is": "no mirror or glide plane", "disturbed_atoms_per_nm2": 75.7, "net_bonds_missing_per_nm2": 4.3, "bonds_cut_in_separation_per_nm2": 18.6, "shortest_distances_A": {"bicrystal": {"Hf–Hf": 3.14, "Hf–O": 1.95, "O–O": 2.33}, "bulk": {"Hf–Hf": 3.31, "Hf–O": 2.04, "O–O": 2.53}}, "roomiest_hole's_radius_A": {"bicrystal": 2.12, "bulk": 2.03}}, "r²SCAN_sites": {"about": "The 12 most disturbed of the boundary's unlike sites, and then the bulk's. The bulk's charges and moments are each element's mean.", "columns": ["element", "height_over_the_boundary_A", "in_each_repeat", "bonds", "shortest_bond_A", "mean_bond_A", "voronoi_volume_A3", "bader_charge_e"], "rows": [["Hf", 1.59, 1, 6, 2.0, 2.08, 9.8, 2.69], ["O", -1.06, 1, 3, 2.0, 2.05, 11.4, -1.34], ["O", 0.39, 1, 3, 2.0, 2.07, 13.2, -1.33], ["O", -0.77, 1, 4, 2.18, 2.28, 13.4, -1.39], ["O", -1.95, 1, 3, 2.02, 2.12, 14.2, -1.36], ["Hf", 0.38, 1, 7, 2.05, 2.16, 9.3, 2.72], ["Hf", 1.88, 1, 7, 2.03, 2.15, 9.3, 2.72], ["Hf", -2.52, 1, 6, 1.95, 2.06, 9.2, 2.68], ["O", 0.33, 1, 3, 2.03, 2.05, 11.4, -1.31], ["O", 2.25, 1, 4, 2.21, 2.26, 12.8, -1.39], ["Hf", 0.21, 1, 7, 2.03, 2.16, 9.4, 2.68], ["O", 0.48, 1, 3, 2.02, 2.06, 12.8, -1.34], ["Hf", "bulk", null, 7, 2.04, 2.15, 9.2, 2.73], ["O", "bulk", null, 4, 2.14, 2.2, 12.2, -1.36], ["O", "bulk", null, 3, 2.04, 2.08, 13.2, -1.36]]}, "band_edges_eV": {"about": "The bicrystal's levels are of its sampled k-points alone, which can miss their extremes by tenths of an eV, and a level within about 0.05 eV of an edge can't be told from it. The grains' edges are the perfect crystal's, aligned by the potentials at the atoms in their middles, and where the grains differ, the edge nearer to midgap is taken, and their offset alone narrows the cell's gap. A level beyond its edge, or a gap wider than the crystal's, comes from that sampling or the thin grains, and means only that no level was found in the gap there.", "r²SCAN": {"gap": 4.43, "the_perfect_crystal's_gap": 4.59, "highest_filled_level_over_the_valence_edge": 0.19, "lowest_empty_level_over_the_conduction_edge": 0.1, "upper_grain's_edges_over_the_lower's": 0.07}, "HSE06": {"gap": 5.58, "the_perfect_crystal's_gap": 5.71, "highest_filled_level_over_the_valence_edge": 0.16, "lowest_empty_level_over_the_conduction_edge": 0.11, "upper_grain's_edges_over_the_lower's": 0.09}, "PBEsol": {"gap": 3.89, "the_perfect_crystal's_gap": 3.97, "highest_filled_level_over_the_valence_edge": 0.17, "lowest_empty_level_over_the_conduction_edge": 0.14, "upper_grain's_edges_over_the_lower's": 0.06}}, "r²SCAN_other_forms": [{"repeat_in_coincidence_cells": 1, "boundary_energy_J_m2": 1.627, "excess_volume_A3_per_A2": 0.09}, {"repeat_in_coincidence_cells": 1, "boundary_energy_J_m2": 1.629, "excess_volume_A3_per_A2": 0.1}], "r²SCAN_structure": {"about": "The relaxed bicrystal, in Cartesian Å. One boundary lies at z = 14.93, and the other at about 0.", "cell": [[7.409, 0.0, 0.0], [-0.761, 9.453, 0.0], [2.812, 4.695, 29.868]], "atoms": ["O 5.46 5.02 0.28", "O -0.15 6.92 0.56", "O 3.17 3.30 0.69", "Hf 5.73 0.97 0.69", "O 1.67 8.63 0.74", "Hf 2.44 1.40 0.81", "O 5.04 8.29 1.15", "O 0.39 4.22 1.26", "O 2.59 6.14 1.45", "O 0.44 0.81 1.56", "Hf 3.20 7.98 2.02", "O 4.09 0.67 2.07", "Hf -0.16 8.22 2.09", "Hf 6.09 4.61 2.32", "O 5.90 2.39 2.34", "Hf 2.11 4.40 2.49", "O 2.14 2.28 2.87", "O 6.41 6.51 2.99", "O 1.47 8.09 3.21", "O 4.17 4.13 3.28", "Hf 7.56 1.72 3.55", "O 6.32 9.10 3.72", "Hf 4.19 1.99 3.74", "O 0.22 3.93 3.78", "O 3.95 7.57 3.78", "O 2.15 5.52 4.40", "Hf 5.68 7.46 4.84", "O 5.88 1.83 4.85", "O 2.70 9.79 4.87", "Hf 2.26 7.77 5.05", "O 5.74 5.40 5.19", "O 0.93 1.45 5.44", "O 3.38 2.84 5.48", "O 0.32 7.18 5.57", "Hf 3.82 4.81 5.65", "Hf 0.36 5.02 5.70", "O 3.90 7.00 6.16", "O 5.78 8.71 6.54", "Hf 2.61 1.24 6.56", "Hf 6.64 1.53 6.74", "O 7.07 3.49 6.81", "O 2.10 4.98 6.88", "O 1.95 8.56 7.02", "O 3.94 10.34 7.42", "O 4.55 4.47 7.55", "O 6.99 5.96 7.63", "Hf 7.42 7.93 7.69", "Hf 4.03 8.21 7.88", "O 0.11 10.20 7.90", "O 2.74 2.46 8.28", "Hf 6.29 4.43 8.74", "Hf 2.83 4.64 8.79", "O 6.33 2.27 8.86", "O 3.26 6.61 8.95", "O 5.71 8.01 9.00", "O 0.91 4.05 9.24", "Hf 4.39 1.69 9.38", "O 3.18 9.12 9.56", "O 0.77 7.62 9.58", "Hf 0.97 2.00 9.60", "O 4.49 3.94 10.04", "O 2.70 1.88 10.66", "O 6.43 5.52 10.66", "Hf 2.45 7.46 10.70", "O 6.98 9.80 10.72", "Hf 6.50 7.74 10.88", "O 2.48 5.33 11.16", "O 4.41 10.82 11.22", "O 7.64 2.95 11.44", "O 4.51 7.17 11.57", "Hf 4.54 5.05 11.94", "O 0.75 7.06 12.10", "Hf 7.97 4.84 12.11", "Hf 6.05 10.69 12.35", "O 2.55 8.78 12.36", "Hf 2.68 10.92 12.41", "O 6.21 8.64 12.87", "O 4.06 3.31 12.98", "O 6.25 5.23 13.18", "O 0.84 10.62 13.28", "Hf 4.21 8.06 13.63", "O 4.22 10.28 13.70", "Hf 0.92 8.48 13.74", "O 3.47 6.15 13.75", "O 6.80 2.53 13.87", "O 1.18 4.43 14.16", "Hf 5.00 2.59 14.90", "O 2.60 8.57 14.97", "O 7.66 6.98 14.97", "Hf 7.63 11.63 15.15", "O 4.85 4.58 15.26", "Hf 6.83 5.12 15.31", "O 7.43 9.57 15.32", "O 5.14 8.03 15.42", "O 2.89 2.80 15.46", "Hf 2.87 5.08 15.54", "O 6.67 3.11 16.13", "O 4.02 10.83 16.52", "Hf 6.87 8.07 16.52", "O 8.46 5.06 16.73", "O 3.28 6.63 16.81", "Hf 3.67 8.64 16.82", "O 7.76 11.32 17.16", "O 6.12 6.06 17.18", "O 3.57 4.19 17.52", "O 5.62 9.23 17.65", "Hf 2.30 11.64 17.68", "Hf 5.73 11.39 17.88", "O 2.26 9.51 17.99", "O 7.74 7.75 18.39", "Hf 4.20 5.78 18.56", "Hf 7.71 5.52 18.61", "O 7.09 3.62 18.88", "O 4.07 7.86 18.94", "O 4.00 11.57 18.97", "O 2.18 6.10 19.38", "O 1.53 12.04 19.53", "O 6.52 10.54 19.62", "Hf 6.05 8.51 19.66", "Hf 2.06 8.31 19.71", "O 5.99 6.27 19.79", "O 4.11 4.65 20.39", "Hf 7.24 12.16 20.64", "Hf 3.23 11.88 20.80", "O 2.76 9.88 20.83", "O 7.75 8.40 20.86", "O 7.94 4.85 20.90", "O 5.18 12.48 21.44", "O 5.26 8.79 21.49", "O 2.84 7.42 21.52", "Hf 2.45 5.43 21.53", "Hf 5.90 5.17 21.66", "O 1.57 12.67 21.95", "O 7.13 10.93 22.35", "Hf 3.56 8.98 22.65", "Hf 7.01 8.72 22.78", "O 6.62 6.73 22.79", "O 4.19 5.36 22.81", "O 3.52 11.12 22.87", "O 8.93 9.30 23.40", "O 9.12 5.75 23.44", "O 6.70 4.27 23.48", "Hf 5.47 11.72 23.50", "Hf 8.86 11.44 23.66", "O 5.35 9.50 23.91", "O 3.46 7.88 24.51", "Hf 7.40 5.84 24.59", "Hf 3.41 5.64 24.64", "O 2.18 13.07 24.68", "O 7.17 11.56 24.78", "O 7.28 8.04 24.92", "O 4.70 12.03 25.34", "O 5.39 6.29 25.36", "O 2.37 10.53 25.42", "Hf 9.15 8.62 25.69", "Hf 5.26 8.37 25.74", "O 9.13 6.40 25.91", "O 7.20 4.64 26.32", "Hf 2.97 12.21 26.42", "Hf 6.40 11.96 26.63", "O 3.83 4.91 26.65", "O 5.88 9.96 26.79", "O 3.34 8.08 27.12", "O 8.35 12.28 27.14", "Hf 5.78 5.51 27.49", "O 6.17 7.51 27.49", "O 8.41 9.08 27.57", "Hf 2.59 6.07 27.78", "O 4.67 12.77 27.78", "O 2.78 11.04 28.18", "Hf 6.59 9.07 28.77", "O 6.57 11.35 28.84", "O 4.32 6.12 28.89", "O 9.44 4.57 28.98", "Hf 2.63 9.03 28.99", "O 4.61 9.57 29.04", "Hf 8.47 11.97 29.16", "O 9.21 7.16 29.33", "O 6.86 5.58 29.34", "Hf 4.46 11.56 29.40"]}, "notes_on_the_results": {"doubts": ["The grains are distorted even in their middles (an atom's neighbours lie up to 0.14 Å from their places), so the two boundaries interact. ", "Its other forms may differ from it only in their grains' thickness."]}, "run_times": ["search for the boundary's low forms, on the learned potential NEP89 (in LAMMPS) and the learned potential PET-MAD, 4 runs: 1,970 to 2,622 s each on 16 vCPUs (AMD EPYC, Intel Xeon).", "r²SCAN relaxation of the bulk, in our DFT code (12 atoms): 27 s on 16 vCPUs (AMD EPYC).", "r²SCAN relaxation of one form of the boundary, with single points of it and of the perfect crystal, in our DFT code, 3 runs (180 to 192 atoms): 511 to 1,063 s each on 16 vCPUs (AMD EPYC, Intel Xeon).", "r²SCAN single points of the bicrystal and the perfect crystal, in our DFT code, 3 runs (180 to 192 atoms): 377 to 517 s each on 32 vCPUs (AMD EPYC, Intel Xeon).", "search for the weakest cut, on the learned potential PET-MAD (180 atoms): 390 s on 16 vCPUs (AMD EPYC).", "r²SCAN relaxation and single point of the cleaved cell, in our DFT code (180 atoms): 1,199 s on 32 vCPUs (AMD EPYC 9755).", "search for the weakest cut, by annealing on broken bonds and then on the learned potential PET-MAD (180 atoms): 706 s on 16 vCPUs (Intel Xeon).", "r²SCAN relaxation and single point of the cleaved cell, in our DFT code (180 atoms): 38 s on one H100.", "HSE06 relaxation of the bulk, in our DFT code (12 atoms): 187 s on 16 vCPUs (AMD EPYC).", "HSE06 single points of the bicrystal and the perfect crystal, in our DFT code (180 atoms): 139 s on one H100.", "HSE06 single point of the cleaved cell, in our DFT code (180 atoms): 131 s on one H100.", "PBEsol relaxation of the bulk, in our DFT code (12 atoms): 27 s on 16 vCPUs (AMD EPYC).", "PBEsol single points of the bicrystal and the perfect crystal, in our DFT code (180 atoms): 267 s on 16 vCPUs (AMD EPYC).", "PBEsol single point of the cleaved cell, in our DFT code (180 atoms): 19 s on one H100.", "search for the perfect crystal's weakest flat cut, on the learned potential PET-MAD (96 atoms): 271 s on 8 vCPUs (AMD EPYC).", "r²SCAN relaxation and single point of the cleaved cell, in our DFT code (96 atoms): 299 s on 16 vCPUs (AMD EPYC)."]}